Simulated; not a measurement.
{"formula": "YVO4", "space_group": "I4_1/amd", "property": "relaxed structure and ground state", "method": {"name": "SCAN", "program": "VASP 6.6.1", "in_general": "The crystal is relaxed with density functional theory in VASP, a plane-wave PAW code, using SCAN, a meta-GGA functional, with spin. DFT starts from a learned potential's guess (PET-MAD or PET-OMat) where that lies near the starting structure, and from the starting structure too where the guess goes far. A few collinear magnetic orders are tried wherever a moment survives, and the relaxation keeps the starting symmetry unless such an order lowers it. All this is at 0 K, for perfectly ordered crystals, without zero-point energy, spin–orbit coupling, a Hubbard U or long-range dispersion forces. VASP gives the energies, forces and stresses, and our own optimiser moves the atoms and the cell, with the stress corrected for the finite cutoff."}, "structure": {"origin_choice": 2, "cell": {"a": 7.112, "c": 6.273}, "sites": [["Y", "4a", 0, 0.75, 0.125], ["V", "4b", 0, 0.25, 0.375], ["O", "16h", 0, 0.0659, 0.2012]], "relaxed_in": "SCAN", "starting_structure": "a measured one from the Crystallography Open Database", "before_relaxation": {"space_group": "I4_1/amd", "origin_choice": 2, "cell": {"a": 7.118, "c": 6.289}, "sites": [["Y", "4a", 0, 0.75, 0.125], ["V", "4b", 0, 0.25, 0.375], ["O", "16h", 0, 0.0658, 0.2008]]}}, "values": {"volume_Å3_per_atom": 13.22, "density_g_per_cm3": 4.27, "formation_energy_eV_per_atom": -3.329, "band_gap_eV": 3.35, "least_direct_gap_eV": 3.35, "magnetic_order": "none"}, "measured": ["Measured at an unlisted temperature: a = 7.118 Å and c = 6.289 Å (Chakoumakos et al., Journal of Solid State Chemistry, 1994; COD 9009764). The relaxed volume is 0.4% smaller. In the measured cell, the relaxed fractional coordinates put every atom within 0.01 Å of its measured place."], "notes_on_the_results": {"notes": ["Relaxed YVO₄: space group I4_1/amd, 12 atoms in the primitive cell, 13.22 Å³ per atom, 4.27 g/cm³", "Neighbours: Y has 8 O (4 at 2.30 and 4 at 2.43 Å) [distorted YO₈ triangular dodecahedron]. V has 4 O at 1.70 Å [VO₄ tetrahedron, angles 100 to 114°]. O has 1 V at 1.70 Å and 2 Y at 2.30 and 2.43 Å. The shortest Y–V distance is 3.14 Å, Y–Y 3.89 Å and V–V 3.89 Å.", "Formation energy: −3.329 eV per atom, from hcp Y (space group P6_3/mmc, ferromagnetic in SCAN, unlike the real metal), bcc V (space group Im-3m, ferromagnetic in SCAN, unlike the real metal) and O₂ molecules.", "Magnetism: no moments survive from a start with parallel spins.", "Band gap (SCAN): 3.35 eV, direct, at Γ."]}, "run_times": {"this_calculation": ["VASP, SCAN single point, 2 runs (12 atoms): 3.4 min (5×5×5 k-mesh) and 5.4 min (3×3×3 k-mesh, spin-polarised, light settings) on 4 vCPUs.", "The learned potential PET-OMat, finite-difference Hessian to precondition DFT's relaxation (12 atoms): 10 s on 4 vCPUs (Intel Xeon).", "VASP, SCAN relaxation (12 atoms, 3×3×3 k-mesh, 5 steps): 7.4 min on 16 vCPUs (AMD EPYC).", "VASP, SCAN single point with band energies (12 atoms, 4×4×4 k-mesh, bands at 79 k-points): 4.6 min on 16 vCPUs (Intel Xeon).", "Together these used 3.8 vCPU-hours."]}}